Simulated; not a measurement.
{"material": "amorphous Sc₀.₇Zr₀.₃O₁.₆₅ on In₂AsP", "family": "amorphous insulators on silicon, germanium and other cubic channels", "design": {"channel": "In2AsP", "host": "Sc", "guest": "Zr", "share": 0.3, "nitrogen": 0}, "what": "one periodic stack of amorphous Sc₀.₇Zr₀.₃O₁.₆₅ and In₂AsP(001), with two interfaces", "formula": "In48Sc40Zr17As20O106P20", "method": "A stack is periodic, with two abrupt interfaces on In₂AsP(001), and has no native oxide, interlayer, hydrogen or fixed charge. Both of the channel's faces end in In. The insulator has just enough extra anions to take the electrons of the faces' cut bonds. The channel is an unstrained, ordered cell of eight atoms, and not a random alloy. The insulator was melted and quenched between the faces by the learned potential PET-MAD, with every mass set to 25 u, under restraints that keep the channel whole, its back bonds free of anions, the anions apart and the film unpolarised. Then r²SCAN relaxed it for up to about eight steps at one k-point, with the channel's inner planes held, and lined up the two sides by the potentials at their atoms. The insulator's edges are medians over 6 cells of the glass alone, which PET-MAD quenched and r²SCAN relaxed. They are from PBE0 with 1/ε∞ of exact exchange, in one snapshot of PET-MAD's zero-point and 300 K vibrations. The channel's edges are HSE06's at r²SCAN's lattice, with the valence edge raised as spin–orbit coupling raises r²SCAN's. The code is our DFT code, but for the channel's lattice and spin–orbit shift and the glass's ε∞, which are VASP's.", "check_against_measurements": {"summary": "This method failed its check, against internal photoemission from one group on 12 channels and photoemission from seven groups on silicon. Between channels, a change in the insulator's conduction edge over the channel's valence edge was 0.68 eV off (root mean square), where 0.5 was allowed and predicting no change gives 0.70. A change of insulator was 0.69 eV off for electrons, against 0.64, and 0.87 for holes, against 0.92. Without silica, both were about twice as far off as predicting no change. Against internal photoemission, the conduction edges of insulators other than silica lay 0.5 eV too low on silicon, on average, and 0.5 eV too high on germanium. Barriers for holes were 0.7 eV too high on average, and Al₂O₃'s and HfO₂'s on silicon 0.9 to 2.3 eV too high. Nine of the alloy channels weren't compared, SiGe among them. The channel's gap, which the barrier for electrons subtracts, is unchecked, as are the density, the permittivity and the bonds.", "properties": {}}, "caveats": ["The potential feels no long-range field, and it sets where the ions near the interface end up, and so the interface's dipole. Melting eight pairs again in r²SCAN moved their mean barriers by up to 0.7 eV, and the standard errors leave that out.", "A stack has a gap if r²SCAN gives it over 0.3 eV at its one k-point. The others are averaged in, and the mean is unsound if they are the majority.", "By our own rule, a cell is partly crystallised if its cations' strongest Bragg peak is over half a perfect crystal's. Glassy ones have 0.15 to 0.4 of it, and some lie between.", "The hybrid's gaps of these glasses can miss those of real films by about 2 eV either way. Silica's is 9.9 eV against a measured 8.9 (Afanas'ev and Stesmans, 2000)."], "this_stack": {"electron_barrier_ev": 3.196, "hole_barrier_ev": 1.888, "r2scan_gap_at_one_k_point_ev": 1.367}, "mean_of_all_stacks": {"electron_barrier_ev": 2.983, "hole_barrier_ev": 2.099, "percent_with_a_gap": 100.0}, "partly_crystallised": false, "strongest_bragg_peak_of_the_cations": 0.269, "mean_atom_of_the_channel_faces": {"bonds_to_insulator_anions": 2.062, "bonds_to_insulator_cations": 0.188, "bonds_along_the_face": 0.0, "share_with_under_four_bonds": 0.062}, "largest_force_left_ev_angstrom": 0.076, "quench_ps": 14.1, "structure_from_learned_potential": {"lattice_angstrom": [[12.012, 0.0, 0.0], [0.0, 12.012, 0.0], [0.0, 0.0, 32.631]], "sites_fractional": [["In", 0.0253, 0.034, 0.4729], ["In", 0.246, 0.256, 0.4537], ["In", 0.0099, 0.4953, 0.4699], ["In", 0.2314, 0.7486, 0.4525], ["In", 0.5641, 0.0388, 0.4728], ["In", 0.7944, 0.2753, 0.4668], ["In", 0.5162, 0.4877, 0.4548], ["In", 0.7312, 0.7426, 0.4534], ["P", 0.1178, 0.3811, 0.413], ["As", 0.3936, 0.1225, 0.4221], ["P", 0.1189, 0.8945, 0.4174], ["As", 0.3774, 0.6217, 0.4151], ["P", 0.6439, 0.3661, 0.4125], ["As", 0.8883, 0.1278, 0.4185], ["P", 0.6246, 0.892, 0.4166], ["As", 0.8877, 0.6265, 0.4169], ["In", 0.0052, 0.2511, 0.3674], ["In", 0.2535, 0.0056, 0.3706], ["In", 0.0054, 0.7555, 0.3695], ["In", 0.2454, 0.5015, 0.3679], ["In", 0.5096, 0.2512, 0.3694], ["In", 0.7528, 0.0066, 0.3692], ["In", 0.5052, 0.7535, 0.3693], ["In", 0.7528, 0.506, 0.3695], ["P", 0.125, 0.125, 0.3221], ["As", 0.375, 0.375, 0.3221], ["P", 0.125, 0.625, 0.3221], ["As", 0.375, 0.875, 0.3221], ["P", 0.625, 0.125, 0.3221], ["As", 0.875, 0.375, 0.3221], ["P", 0.625, 0.625, 0.3221], ["As", 0.875, 0.875, 0.3221], ["In", 0.004, 0.0, 0.2761], ["In", 0.246, 0.25, 0.2761], ["In", 0.004, 0.5, 0.2761], ["In", 0.246, 0.75, 0.2761], ["In", 0.504, 0.0, 0.2761], ["In", 0.746, 0.25, 0.2761], ["In", 0.504, 0.5, 0.2761], ["In", 0.746, 0.75, 0.2761], ["P", 0.125, 0.375, 0.2301], ["As", 0.375, 0.125, 0.2301], ["P", 0.125, 0.875, 0.2301], ["As", 0.375, 0.625, 0.2301], ["P", 0.625, 0.375, 0.2301], ["As", 0.875, 0.125, 0.2301], ["P", 0.625, 0.875, 0.2301], ["As", 0.875, 0.625, 0.2301], ["In", 0.004, 0.25, 0.1841], ["In", 0.246, 0.0, 0.1841], ["In", 0.004, 0.75, 0.1841], ["In", 0.246, 0.5, 0.1841], ["In", 0.504, 0.25, 0.1841], ["In", 0.746, 0.0, 0.1841], ["In", 0.504, 0.75, 0.1841], ["In", 0.746, 0.5, 0.1841], ["P", 0.125, 0.125, 0.138], ["As", 0.375, 0.375, 0.138], ["P", 0.125, 0.625, 0.138], ["As", 0.375, 0.875, 0.138], ["P", 0.625, 0.125, 0.138], ["As", 0.875, 0.375, 0.138], ["P", 0.625, 0.625, 0.138], ["As", 0.875, 0.875, 0.138], ["In", 0.9979, 0.0081, 0.09], ["In", 0.245, 0.248, 0.0946], ["In", 0.0076, 0.4972, 0.0931], ["In", 0.2488, 0.7456, 0.0939], ["In", 0.5098, 0.9955, 0.0933], ["In", 0.7517, 0.2476, 0.0892], ["In", 0.5134, 0.4993, 0.0914], ["In", 0.7434, 0.7525, 0.0909], ["P", 0.1265, 0.3683, 0.0491], ["As", 0.3768, 0.1234, 0.051], ["P", 0.1339, 0.8791, 0.0493], ["As", 0.3876, 0.6334, 0.047], ["P", 0.6429, 0.3849, 0.0419], ["As", 0.8737, 0.1285, 0.0346], ["P", 0.6319, 0.8867, 0.0433], ["As", 0.8774, 0.62, 0.0464], ["In", 0.0175, 0.258, 0.9929], ["In", 0.2751, 0.9836, 0.0045], ["In", 0.9896, 0.7752, 0.0107], ["In", 0.2782, 0.4768, 0.013], ["In", 0.4962, 0.2615, 0.009], ["In", 0.7076, 0.0322, 0.9881], ["In", 0.4993, 0.7727, 0.9992], ["In", 0.8006, 0.4758, 0.9928], ["O", 0.0154, 0.0392, 0.6069], ["O", 0.1325, 0.1639, 0.495], ["O", 0.929, 0.8107, 0.6131], ["O", 0.1998, 0.2483, 0.7539], ["O", 0.2086, 0.9808, 0.9472], ["Sc", 0.7673, 0.9303, 0.8032], ["O", 0.1116, 0.3998, 0.8893], ["O", 0.3597, 0.0533, 0.8003], ["O", 0.0216, 0.13, 0.8571], ["O", 0.2048, 0.5794, 0.8409], ["Zr", 0.1292, 0.6435, 0.7556], ["O", 0.0399, 0.3354, 0.8117], ["O", 0.133, 0.6178, 0.4828], ["Zr", 0.1371, 0.2805, 0.5412], ["Sc", 0.5839, 0.7235, 0.793], ["O", 0.3667, 0.2203, 0.914], ["O", 0.6558, 0.2588, 0.7562], ["O", 0.0149, 0.2659, 0.5876], ["O", 0.1325, 0.4798, 0.7691], ["Sc", 0.7986, 0.6701, 0.8389], ["O", 0.5716, 0.6804, 0.9542], ["Sc", 0.3902, 0.1723, 0.6144], ["O", 0.9287, 0.0633, 0.9251], ["O", 0.8812, 0.5213, 0.852], ["Sc", 0.0451, 0.3471, 0.7404], ["Sc", 0.125, 0.032, 0.6526], ["O", 0.3985, 0.8933, 0.9746], ["O", 0.2573, 0.3581, 0.5051], ["O", 0.6565, 0.3726, 0.651], ["Zr", 0.1851, 0.4129, 0.8287], ["Sc", 0.2352, 0.9175, 0.8144], ["Zr", 0.714, 0.5175, 0.6127], ["O", 0.4862, 0.5742, 0.8044], ["Sc", 0.7295, 0.5722, 0.5217], ["O", 0.4962, 0.3947, 0.5093], ["O", 0.4156, 0.6129, 0.8778], ["Zr", 0.619, 0.9712, 0.8793], ["O", 0.1267, 0.8939, 0.6976], ["O", 0.8464, 0.3869, 0.7598], ["O", 0.8005, 0.518, 0.9323], ["O", 0.6778, 0.1616, 0.8818], ["Zr", 0.966, 0.474, 0.9075], ["O", 0.5496, 0.4691, 0.7263], ["Zr", 0.4977, 0.4307, 0.6631], ["Zr", 0.3159, 0.8755, 0.9147], ["Sc", 0.2053, 0.5289, 0.6595], ["Sc", 0.7007, 0.9701, 0.7139], ["O", 0.107, 0.9982, 0.7837], ["Sc", 0.889, 0.3872, 0.5522], ["O", 0.6609, 0.5929, 0.8675], ["O", 0.6534, 0.7987, 0.8463], ["O", 0.2722, 0.2707, 0.5786], ["Sc", 0.0633, 0.7521, 0.8613], ["O", 0.9974, 0.0689, 0.6912], ["Sc", 0.7192, 0.4438, 0.8856], ["O", 0.4547, 0.2576, 0.6603], ["O", 0.7196, 0.1406, 0.6901], ["O", 0.5163, 0.2007, 0.5708], ["O", 0.8005, 0.9808, 0.8613], ["O", 0.5666, 0.574, 0.6429], ["O", 0.2514, 0.1462, 0.6568], ["O", 0.5807, 0.9614, 0.5291], ["O", 0.1304, 0.368, 0.6851], ["Sc", 0.2796, 0.2735, 0.6961], ["O", 0.6243, 0.6172, 0.5683], ["O", 0.4766, 0.2553, 0.8358], ["O", 0.1814, 0.8966, 0.6172], ["Zr", 0.2417, 0.5928, 0.9049], ["O", 0.9742, 0.9865, 0.5306], ["Zr", 0.0915, 0.1601, 0.8032], ["Sc", 0.6216, 0.8028, 0.5539], ["Zr", 0.2502, 0.3267, 0.9294], ["O", 0.6854, 0.8929, 0.5985], ["O", 0.9857, 0.1944, 0.7579], ["Sc", 0.6062, 0.2934, 0.5349], ["Sc", 0.6836, 0.4412, 0.7634], ["O", 0.8255, 0.0233, 0.7563], ["O", 0.5974, 0.1665, 0.9693], ["O", 0.4842, 0.8517, 0.8949], ["Sc", 0.6462, 0.2124, 0.8183], ["O", 0.0483, 0.8947, 0.8916], ["Sc", 0.5583, 0.194, 0.7093], ["Sc", 0.3499, 0.2333, 0.7863], ["O", 0.6462, 0.8594, 0.7634], ["O", 0.9018, 0.2887, 0.686], ["O", 0.6472, 0.857, 0.6758], ["Zr", 0.9941, 0.9556, 0.7294], ["Sc", 0.8775, 0.3635, 0.8201], ["Sc", 0.5098, 0.8767, 0.641], ["O", 0.5636, 0.3865, 0.8994], ["O", 0.7463, 0.7472, 0.5165], ["O", 0.4262, 0.4416, 0.6067], ["O", 0.3385, 0.4501, 0.6926], ["O", 0.8955, 0.8462, 0.9692], ["O", 0.2211, 0.4897, 0.9532], ["Sc", 0.0032, 0.3591, 0.6413], ["O", 0.6526, 0.1821, 0.4921], ["Sc", 0.8558, 0.152, 0.8758], ["Zr", 0.5532, 0.6972, 0.8961], ["O", 0.4837, 0.7804, 0.592], ["Sc", 0.9141, 0.1191, 0.5675], ["O", 0.7061, 0.9457, 0.9326], ["O", 0.5443, 0.0389, 0.7273], ["Sc", 0.6163, 0.0543, 0.5809], ["Zr", 0.4693, 0.4388, 0.8492], ["Sc", 0.3379, 0.6793, 0.8191], ["Sc", 0.3689, 0.3997, 0.5494], ["Sc", 0.826, 0.2067, 0.7391], ["O", 0.2909, 0.6476, 0.6276], ["Sc", 0.8314, 0.7169, 0.7428], ["O", 0.2797, 0.726, 0.9381], ["O", 0.4856, 0.0619, 0.8926], ["O", 0.1664, 0.6574, 0.6947], ["O", 0.8147, 0.2056, 0.8165], ["O", 0.8584, 0.8543, 0.704], ["Sc", 0.0936, 0.0576, 0.9084], ["Zr", 0.2382, 0.7908, 0.6602], ["Sc", 0.7737, 0.254, 0.6451], ["O", 0.8032, 0.6414, 0.6416], ["Zr", 0.2048, 0.6564, 0.537], ["O", 0.3471, 0.4061, 0.8006], ["Sc", 0.4975, 0.9647, 0.7784], ["O", 0.3209, 0.4243, 0.8809], ["Zr", 0.8832, 0.8983, 0.9119], ["O", 0.8564, 0.5637, 0.5657], ["O", 0.7615, 0.1434, 0.5956], ["O", 0.2645, 0.7892, 0.5133], ["Sc", 0.4514, 0.6177, 0.5961], ["O", 0.0801, 0.7142, 0.5704], ["O", 0.8814, 0.2336, 0.523], ["O", 0.0492, 0.4225, 0.529], ["O", 0.2431, 0.0046, 0.8692], ["O", 0.6333, 0.6024, 0.4719], ["O", 0.2542, 0.7903, 0.862], ["O", 0.9674, 0.6388, 0.7433], ["O", 0.953, 0.404, 0.968], ["O", 0.8508, 0.3933, 0.6164], ["O", 0.4293, 0.8166, 0.799], ["O", 0.1306, 0.2123, 0.947], ["O", 0.4921, 0.0338, 0.6217], ["Sc", 0.0414, 0.8879, 0.5794], ["O", 0.0588, 0.5172, 0.6282], ["O", 0.7164, 0.6202, 0.7771], ["O", 0.4185, 0.2596, 0.7351], ["Sc", 0.9567, 0.6405, 0.6041], ["O", 0.3793, 0.8457, 0.6767], ["O", 0.6718, 0.3927, 0.824], ["Sc", 0.5437, 0.2158, 0.9124], ["O", 0.3065, 0.6333, 0.7614], ["O", 0.3434, 0.566, 0.548], ["Sc", 0.3554, 0.126, 0.8625], ["O", 0.3594, 0.3441, 0.9828], ["O", 0.1354, 0.7704, 0.7988], ["O", 0.706, 0.4116, 0.5568], ["O", 0.8427, 0.4419, 0.4905], ["Sc", 0.7862, 0.8102, 0.6431], ["O", 0.8931, 0.7525, 0.8776], ["O", 0.2313, 0.2336, 0.8358], ["O", 0.8642, 0.3314, 0.8855], ["O", 0.6125, 0.0307, 0.817], ["O", 0.8594, 0.7924, 0.7959], ["Sc", 0.3974, 0.4987, 0.7511], ["O", 0.0687, 0.6231, 0.9041]]}, "structure_after_r2scan": {"lattice_angstrom": [[12.012, 0.0, 0.0], [0.0, 12.012, 0.0], [0.0, 0.0, 32.631]], "sites_fractional": [["In", 0.018, 0.0258, 0.4722], ["In", 0.2391, 0.2482, 0.4524], ["In", 0.0026, 0.485, 0.4687], ["In", 0.2246, 0.7418, 0.4507], ["In", 0.5595, 0.0302, 0.4732], ["In", 0.7868, 0.267, 0.4662], ["In", 0.5118, 0.4799, 0.4543], ["In", 0.7255, 0.7363, 0.4533], ["P", 0.1137, 0.3755, 0.4118], ["As", 0.3905, 0.1176, 0.4222], ["P", 0.1148, 0.8906, 0.4162], ["As", 0.3746, 0.6174, 0.4152], ["P", 0.6406, 0.3611, 0.4116], ["As", 0.8837, 0.1222, 0.4178], ["P", 0.6204, 0.887, 0.416], ["As", 0.8839, 0.6236, 0.4169], ["In", 0.0006, 0.2459, 0.3673], ["In", 0.2515, 0.0037, 0.3709], ["In", 0.0017, 0.7516, 0.3695], ["In", 0.2423, 0.4982, 0.3681], ["In", 0.5051, 0.2472, 0.3697], ["In", 0.7495, 0.0029, 0.3694], ["In", 0.5019, 0.7495, 0.3695], ["In", 0.7496, 0.5036, 0.37], ["P", 0.125, 0.125, 0.3221], ["As", 0.375, 0.375, 0.3221], ["P", 0.125, 0.625, 0.3221], ["As", 0.375, 0.875, 0.3221], ["P", 0.625, 0.125, 0.3221], ["As", 0.875, 0.375, 0.3221], ["P", 0.625, 0.625, 0.3221], ["As", 0.875, 0.875, 0.3221], ["In", 0.004, 0.0, 0.2761], ["In", 0.246, 0.25, 0.2761], ["In", 0.004, 0.5, 0.2761], ["In", 0.246, 0.75, 0.2761], ["In", 0.504, 0.0, 0.2761], ["In", 0.746, 0.25, 0.2761], ["In", 0.504, 0.5, 0.2761], ["In", 0.746, 0.75, 0.2761], ["P", 0.125, 0.375, 0.2301], ["As", 0.375, 0.125, 0.2301], ["P", 0.125, 0.875, 0.2301], ["As", 0.375, 0.625, 0.2301], ["P", 0.625, 0.375, 0.2301], ["As", 0.875, 0.125, 0.2301], ["P", 0.625, 0.875, 0.2301], ["As", 0.875, 0.625, 0.2301], ["In", 0.004, 0.25, 0.1841], ["In", 0.246, 0.0, 0.1841], ["In", 0.004, 0.75, 0.1841], ["In", 0.246, 0.5, 0.1841], ["In", 0.504, 0.25, 0.1841], ["In", 0.746, 0.0, 0.1841], ["In", 0.504, 0.75, 0.1841], ["In", 0.746, 0.5, 0.1841], ["P", 0.125, 0.125, 0.138], ["As", 0.375, 0.375, 0.138], ["P", 0.125, 0.625, 0.138], ["As", 0.375, 0.875, 0.138], ["P", 0.625, 0.125, 0.138], ["As", 0.875, 0.375, 0.138], ["P", 0.625, 0.625, 0.138], ["As", 0.875, 0.875, 0.138], ["In", 0.9951, 0.0092, 0.09], ["In", 0.2423, 0.2498, 0.0936], ["In", 0.0049, 0.4992, 0.0923], ["In", 0.2468, 0.7464, 0.093], ["In", 0.5065, 0.9975, 0.0923], ["In", 0.7494, 0.2476, 0.0886], ["In", 0.509, 0.5019, 0.091], ["In", 0.7422, 0.7526, 0.0899], ["P", 0.1205, 0.3678, 0.0476], ["As", 0.3692, 0.1207, 0.0492], ["P", 0.1276, 0.8789, 0.0487], ["As", 0.3802, 0.6302, 0.0451], ["P", 0.6348, 0.3832, 0.0415], ["As", 0.865, 0.1231, 0.034], ["P", 0.6246, 0.8837, 0.0421], ["As", 0.8721, 0.6177, 0.0444], ["In", 0.0046, 0.2565, 0.9928], ["In", 0.2645, 0.9828, 0.0016], ["In", 0.9804, 0.7781, 0.0097], ["In", 0.2713, 0.4738, 0.0092], ["In", 0.4874, 0.2604, 0.0076], ["In", 0.6983, 0.0261, 0.9861], ["In", 0.4902, 0.7713, 0.9971], ["In", 0.7863, 0.4746, 0.9915], ["O", 0.0122, 0.0281, 0.6041], ["O", 0.1257, 0.1555, 0.4926], ["O", 0.92, 0.7995, 0.6124], ["O", 0.1788, 0.2287, 0.7507], ["O", 0.187, 0.9673, 0.9462], ["Sc", 0.7459, 0.9161, 0.8031], ["O", 0.0883, 0.3868, 0.8873], ["O", 0.3378, 0.0353, 0.799], ["O", 0.9964, 0.1155, 0.8568], ["O", 0.1834, 0.5628, 0.8374], ["Zr", 0.1067, 0.6254, 0.7551], ["O", 0.0195, 0.3194, 0.8093], ["O", 0.1262, 0.6091, 0.4788], ["Zr", 0.1293, 0.2711, 0.5395], ["Sc", 0.562, 0.7092, 0.7923], ["O", 0.342, 0.2046, 0.9132], ["O", 0.6292, 0.2414, 0.757], ["O", 0.0057, 0.2555, 0.5853], ["O", 0.115, 0.4596, 0.7653], ["Sc", 0.7742, 0.6555, 0.8394], ["O", 0.5558, 0.6713, 0.9528], ["Sc", 0.3823, 0.1593, 0.6124], ["O", 0.9023, 0.0526, 0.9248], ["O", 0.8587, 0.5071, 0.8502], ["Sc", 0.0327, 0.3219, 0.7361], ["Sc", 0.1151, 0.0165, 0.6514], ["O", 0.3829, 0.8859, 0.9718], ["O", 0.2469, 0.352, 0.503], ["O", 0.6454, 0.3621, 0.6488], ["Zr", 0.1655, 0.3964, 0.8268], ["Sc", 0.2135, 0.9019, 0.8133], ["Zr", 0.7027, 0.506, 0.6115], ["O", 0.4646, 0.5585, 0.8016], ["Sc", 0.7225, 0.5619, 0.5209], ["O", 0.4875, 0.3845, 0.5076], ["O", 0.3936, 0.5969, 0.8751], ["Zr", 0.5948, 0.9557, 0.8787], ["O", 0.1131, 0.8805, 0.6986], ["O", 0.8137, 0.3706, 0.7608], ["O", 0.7784, 0.5052, 0.9303], ["O", 0.653, 0.1473, 0.8807], ["Zr", 0.9449, 0.4631, 0.9056], ["O", 0.5294, 0.4513, 0.7249], ["Zr", 0.4868, 0.4187, 0.6615], ["Zr", 0.2941, 0.8603, 0.9139], ["Sc", 0.1915, 0.5147, 0.6592], ["Sc", 0.6839, 0.9563, 0.7136], ["O", 0.0868, 0.9839, 0.783], ["Sc", 0.8809, 0.3758, 0.5514], ["O", 0.6363, 0.5757, 0.8664], ["O", 0.6301, 0.7825, 0.8457], ["O", 0.2648, 0.2606, 0.5759], ["Sc", 0.0373, 0.7421, 0.86], ["O", 0.9857, 0.0549, 0.6883], ["Sc", 0.694, 0.4258, 0.8855], ["O", 0.4428, 0.2459, 0.6588], ["O", 0.7047, 0.1312, 0.6908], ["O", 0.5092, 0.1851, 0.5691], ["O", 0.7769, 0.9674, 0.861], ["O", 0.5548, 0.5635, 0.6422], ["O", 0.2427, 0.1304, 0.6535], ["O", 0.577, 0.9515, 0.5288], ["O", 0.1197, 0.3503, 0.6818], ["Sc", 0.2669, 0.2568, 0.6932], ["O", 0.6155, 0.6061, 0.5671], ["O", 0.4502, 0.2347, 0.8349], ["O", 0.1686, 0.8771, 0.6177], ["Zr", 0.2203, 0.5816, 0.9019], ["O", 0.9659, 0.9758, 0.5288], ["Zr", 0.068, 0.1443, 0.8035], ["Sc", 0.615, 0.792, 0.5541], ["Zr", 0.2305, 0.3162, 0.9282], ["O", 0.6807, 0.8827, 0.598], ["O", 0.9634, 0.1745, 0.7573], ["Sc", 0.5965, 0.2824, 0.5341], ["Sc", 0.6564, 0.4293, 0.7649], ["O", 0.8048, 0.0089, 0.7563], ["O", 0.5836, 0.1593, 0.9682], ["O", 0.4598, 0.8355, 0.8924], ["Sc", 0.6189, 0.1964, 0.8181], ["O", 0.0224, 0.8836, 0.8912], ["Sc", 0.5402, 0.178, 0.7085], ["Sc", 0.3267, 0.2132, 0.7845], ["O", 0.6272, 0.8433, 0.7626], ["O", 0.8937, 0.2811, 0.6868], ["O", 0.6354, 0.843, 0.6747], ["Zr", 0.9787, 0.9464, 0.7284], ["Sc", 0.8602, 0.35, 0.8192], ["Sc", 0.4961, 0.8646, 0.6416], ["O", 0.5382, 0.3704, 0.8991], ["O", 0.739, 0.7374, 0.516], ["O", 0.4211, 0.4297, 0.6039], ["O", 0.3243, 0.4341, 0.6902], ["O", 0.8745, 0.8441, 0.9705], ["O", 0.2027, 0.4799, 0.951], ["Sc", 0.9919, 0.3471, 0.6395], ["O", 0.6448, 0.1754, 0.4902], ["Sc", 0.8301, 0.1398, 0.8753], ["Zr", 0.5302, 0.6817, 0.895], ["O", 0.4758, 0.7703, 0.5917], ["Sc", 0.9065, 0.1086, 0.5669], ["O", 0.6821, 0.9333, 0.9322], ["O", 0.5274, 0.0217, 0.7257], ["Sc", 0.6117, 0.0415, 0.5818], ["Zr", 0.4494, 0.4229, 0.8469], ["Sc", 0.3159, 0.664, 0.817], ["Sc", 0.359, 0.3926, 0.5475], ["Sc", 0.8012, 0.1943, 0.7424], ["O", 0.2817, 0.6339, 0.6297], ["Sc", 0.8113, 0.7046, 0.7437], ["O", 0.2614, 0.7109, 0.9372], ["O", 0.4617, 0.0457, 0.8922], ["O", 0.1443, 0.6415, 0.6941], ["O", 0.7901, 0.1932, 0.8152], ["O", 0.8444, 0.8407, 0.7042], ["Sc", 0.0686, 0.0446, 0.9085], ["Zr", 0.2235, 0.776, 0.6623], ["Sc", 0.7639, 0.2437, 0.6462], ["O", 0.7924, 0.6296, 0.6396], ["Zr", 0.192, 0.6459, 0.5342], ["O", 0.3282, 0.3876, 0.7982], ["Sc", 0.4756, 0.9488, 0.7767], ["O", 0.2972, 0.4083, 0.8783], ["Zr", 0.8577, 0.8857, 0.9119], ["O", 0.8482, 0.5517, 0.5644], ["O", 0.7556, 0.1337, 0.5962], ["O", 0.2511, 0.7809, 0.5117], ["Sc", 0.4387, 0.6081, 0.5964], ["O", 0.0667, 0.7018, 0.5674], ["O", 0.8738, 0.2225, 0.5214], ["O", 0.0409, 0.4137, 0.5276], ["O", 0.2196, 0.9878, 0.8677], ["O", 0.628, 0.5956, 0.4702], ["O", 0.2292, 0.7716, 0.8616], ["O", 0.9451, 0.623, 0.7432], ["O", 0.9356, 0.3986, 0.9665], ["O", 0.8394, 0.3801, 0.615], ["O", 0.408, 0.8001, 0.7973], ["O", 0.1105, 0.2027, 0.946], ["O", 0.4847, 0.0222, 0.6218], ["Sc", 0.0321, 0.8745, 0.578], ["O", 0.0483, 0.5032, 0.6258], ["O", 0.6947, 0.6061, 0.7771], ["O", 0.3975, 0.2364, 0.7336], ["Sc", 0.9467, 0.629, 0.6035], ["O", 0.3663, 0.8322, 0.6774], ["O", 0.6319, 0.3781, 0.8244], ["Sc", 0.5191, 0.2004, 0.9122], ["O", 0.2853, 0.619, 0.7593], ["O", 0.3308, 0.5587, 0.5477], ["Sc", 0.3325, 0.1105, 0.8617], ["O", 0.3499, 0.339, 0.9794], ["O", 0.1134, 0.7557, 0.7975], ["O", 0.6979, 0.4014, 0.5543], ["O", 0.8361, 0.4327, 0.4885], ["Sc", 0.7777, 0.7985, 0.6431], ["O", 0.8677, 0.7391, 0.8787], ["O", 0.2087, 0.2167, 0.8337], ["O", 0.8391, 0.318, 0.8839], ["O", 0.5892, 0.0137, 0.8163], ["O", 0.8382, 0.7772, 0.7972], ["Sc", 0.3753, 0.4835, 0.7493], ["O", 0.0474, 0.6105, 0.9009]]}, "definitions": "The barrier for holes is the channel's valence edge less the insulator's, and that for electrons is the insulator's conduction edge less the channel's. By our own rule, the glass's valence edge passes over one filled level for every 20 anions, which in oxides usually puts it 0.2 to 0.7 eV under the highest, and with nitrogen can put it further. Its conduction edge passes over up to as many empty levels that are spread over fewer than ten atoms.", "run_times": ["r²SCAN and HSE06 on the channel's crystal in our DFT code (8 atoms): 118 s on 16 vCPUs (AMD EPYC).", "melt, quench and vibrations of the glass with PET-MAD, 6 runs (106 atoms): 1,448 to 1,593 s each on 4 vCPUs (AMD EPYC, Intel Xeon).", "r²SCAN relaxation of the glass in our DFT code, 6 runs (106 atoms): 140 to 406 s each on 16 vCPUs (AMD EPYC, Intel Xeon).", "levels of the glass in our DFT code, once with HSE06 and twice with dielectric-dependent PBE0, 6 runs (106 atoms): 230 to 471 s each on 16 vCPUs (AMD EPYC, Intel Xeon).", "melt and quench of the insulator on the channel with PET-MAD, 10 runs (251 atoms): 441 to 1,296 s each on 16 vCPUs (AMD EPYC, Intel Xeon).", "r²SCAN relaxation of the stack in our DFT code, 10 runs (251 atoms): 242 to 664 s each on 16 vCPUs (AMD EPYC, Intel Xeon)."]}